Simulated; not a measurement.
{"formula": "Hf2ZrPt", "space_group": "P4/mmm", "property": "orbital make-up of the electronic states", "method": {"name": "r²SCAN, with Löwdin's projections of the states", "program": "our DFT code", "known_error": "In our tests on 61 crystals, our DFT code and VASP agreed within 0.05 eV on a centre and 1 point on a share nine times in ten, but another choice of orbitals often changes a share by 10 to 60% of itself, and typically moves a centre by 0.1 eV, or by 0.3 for an early metal's d and 0.7 for a metal's p."}, "notes": ["Our DFT code projects the states on free atoms' orbitals, made orthogonal by Löwdin's method, and our own script averages over energy, so counts and shares are approximate.", "A shell's centre is the mean energy of the middle 80% of its filled states, over all its element's atoms, and its marks are the means around their 10% and 90% points. Its count includes its share of the bonds, so a formally empty shell has one too.", "Energies are from the Fermi level, and states are counted down to −12 eV, or −17 for Hf 5d and Zr 4d. A shell may have gaps between its marks, so its centre is a mean and needn't be a level. Weight in a distant band can pull a mark far out, and the centre too.", "Densities of states are of both spins, and are converged to about 5%, except beside narrow peaks and in dips. Those at the Fermi level are averaged over about 0.1 eV, so beside a steep edge they take in its tail.", "The rest of the states lies in shells that aren't named, such as most elements' outer s, or in no orbital, as between the atoms. Most metals' empty p shells aren't projected on, so their neighbours' counts and shares take in part of that weight.", "These states are calculated without spin–orbit coupling, which would split Hf 5d and Pt 5d."], "structure": {"cell": {"a": 3.324, "c": 7.306}, "sites": [["Hf", "2g", 0, 0, 0.2778], ["Zr", "1c", 0.5, 0.5, 0], ["Pt", "1d", 0.5, 0.5, 0.5]], "relaxed_in": "r²SCAN", "starting_structure": "a calculated one from the Alexandria database"}, "values": {"filled_shells": {"Hf 5d": {"electrons_per_atom": 3.0, "centre_eV": -2.2, "lower_mark_eV": -5.1, "upper_mark_eV": -0.4}, "Zr 4d": {"electrons_per_atom": 3.2, "centre_eV": -1.37, "lower_mark_eV": -3.1, "upper_mark_eV": -0.4}, "Pt 5d": {"electrons_per_atom": 8.9, "centre_eV": -4.3, "lower_mark_eV": -5.4, "upper_mark_eV": -2.3}}, "states_at_the_fermi_level_per_eV_per_atom": 0.79, "mean_states_per_eV_per_atom_in_ranges_from_the_fermi_level": {"−1.5 to 0 eV": 0.92, "−0.3 to 0 eV": 0.69, "0 to 0.3 eV": 0.95, "0 to 1.5 eV": 0.97}, "shares_at_the_fermi_level_percent": {"Hf 5d": 56, "Zr 4d": 21, "Pt 5d": 6, "the rest": 17}, "states_at_the_fermi_level_per_eV_per_atom_of_its_element": {"Hf 5d": 0.89, "Zr 4d": 0.66, "Pt 5d": 0.19}}, "ground_state": {"method": "r²SCAN", "program": "our DFT code", "energy_above_hull_meV_per_atom": 74, "magnetic_order": "none"}, "notes_on_the_results": {"notes": ["Within 1.5 eV of the Fermi level the density of states, per eV and atom and averaged over about 0.1 eV, is highest (1.35) at +1.10 eV. Within 1.5 eV of the Fermi level it is lowest (0.68) at −0.10 eV."]}, "run_times": {"this_property": ["Our DFT code, r²SCAN single point with density of states (4 atoms, 605 k-points, 3,600-point k-mesh for the density of states): 21 s on 4 vCPUs (AMD EPYC)."]}}